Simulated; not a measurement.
{"property": "hyperfine couplings of a paramagnetic defect, as ESR and ENDOR would see them", "host": "3C-SiC", "formula": "SiC", "defect": "Cr on a site of Si", "symbol": "Cr_Si", "charge": 0, "spin_S": "1", "method": "Every coupling is calculated by DFT, and not measured, in the plane-wave PAW program VASP 6.6.1 (a patched build), with the tensors as in Szász, Hornos, Marsman and Gali (Phys. Rev. B 88, 075202). Each is under its method's name: the screened hybrid HSE06; DD-PBE0, an unscreened hybrid with a share of 1/ε∞ = 0.153 of exact exchange (with ε∞ from r²SCAN in our DFT code); the meta-GGA r²SCAN; or the GGA PBEsol. With less exact exchange a trapped carrier tends to spread further. The cell has 216 sites, on r²SCAN's lattice from our DFT code, with the Γ point alone, a cutoff of 400 eV and the PAW files C, Cr_pv and Si_GW. The starting structure and the spin came from an earlier search over sites, shapes and spins, in r²SCAN and HSE06 in our DFT code. HSE06 relaxed it at that spin, aiming at forces under 0.05 eV/Å. Each method was then made self-consistent at that one structure and spin, from HSE06's orbitals. The contact term includes VASP's perturbative term for the core's polarisation at C and Cr, which VASP finds with a GGA's potential in every method. It leaves out the frozen core's polarisation at Si. No zero-field splitting is given, since this method can't give one for spins on heavier atoms or on separate anions. The calculation is scalar-relativistic, with no spin–orbit coupling, and so has no g shift and no orbital term. It has no vibrations either. Nuclear spins, moments and abundances are from EasySpin's table, after Stone (IAEA INDC(NDS)-0658 and 0650).", "lab_check": "For transition-metal guests' own nuclei, the method missed its check against 28 measured couplings: HSE06's median error in a coupling's size was 39%, with 8 within 30%. DD-PBE0's was 39%, r²SCAN's 51% and PBEsol's 48%. Even the 16 d³ and d⁵ ions of V to Fe, which have little orbital moment, were all too small in size in HSE06, by 30 to 57%. The 5 d⁷ and d⁸ ions of Co, Ni and Cu, whose orbital term is left out, were all too large, by 15 to 216%. For nuclei other than transition-metal guests' own, the method passed its check against 73 measured couplings of 45 centres: HSE06's median error in a coupling's size was 7%, with 65 within 30%. DD-PBE0's was 7%, r²SCAN's 10% and PBEsol's 19%. HSE06's median error in 16 measured quadrupole couplings' sizes was 8%, and 58 of 71 centres had the point group of their source's model. Signs weren't checked, and many of the measured values were read from abstracts or from others' tables. Another 8 measured centres have no finished calculation.", "known_error": "In tests in HSE06 on a few centres, the largest coupling of the atom with the most spin changed by up to 7% in a cell twice as large (5 centres, in SiC, AlN, Si₃N₄ and HfO₂), by up to 3% with a higher cutoff and finer grids (9 centres), and by under 1% when relaxed further (10). In the first two of those tests, weaker couplings changed by up to 11% and 6%. All of those were at the Γ point. For five more centres in smaller cells of InGaZnO₄, In₂O₃ and ZnO, three of them at a mean-value point, the higher cutoff and finer grids changed none by over 4%. In narrower gaps the spin reaches further, and the errors are larger: for Se⁺ in Si, in PBEsol, 512 sites on a mesh changed the nearest Si's coupling by about 20%, and a weaker one by over a factor of two. Each PAW file was tested on a few small radicals or free ions, against all-electron X2C in PySCF in the same functional, with the coupling's operator by our own code. Each isotope below has VASP's error in a for the worst test with s-like spin, and for the worst with pure p or d spin, whose a comes from polarisation alone, where there was such a test. Those errors are percentages of the all-electron HSE06 value, and a positive one lies on the side away from zero. With p or d spin, much of r²SCAN's and PBEsol's difference from HSE06 in a is this error in the core's treatment, so b and the atoms' spins compare the functionals more fairly. The field gradients weren't tested in that way. Quadrupole couplings of B, Zn, Ga, Ge and In may be somewhat off. Searching 47 defects again, with three times the random moves, found a state that was over 0.1 eV lower at 5 of their 154 stable charges (3%), all in oxides.", "definitions": "Couplings are for H = S·A·I, with the state's whole spin S, and include the sign of the isotope's magnetic moment. The isotropic part a is the contact term. The axial part b is half of the dipolar principal value of largest size, so an axial tensor has a + 2b along its axis and a − b across it. At g = 2, 28.0 MHz splits a line by 1 mT. Vzz is the electric field gradient's principal value of largest size, and η is |Vxx − Vyy|/|Vzz|. In the methods other than HSE06, b and Vzz are from the principal values whose axes lie nearest to HSE06's. An atom's spin is the net spin, in electrons, of all the space that is nearer to it than to any other atom, so a vacancy's is shared among its neighbours. The parts by angular momentum are those within its PAW sphere, which misses much of a diffuse orbital and can take in some of a neighbour's. Places are in Å from the defect's middle. They and the axes are in the Cartesian frame of the primitive cell below. A small v is a vacancy.", "notes": ["Spin lies in the d shell of Cr. Except in high-spin d⁵ and octahedral d³, the missing orbital term can change its couplings by up to a factor of three, or even their sign.", "No mesh was run in this host to show the one k-point's error. In most centres in 4H-SiC a mesh moves some shell's coupling by over a tenth in PBEsol, so some here are probably as rough."], "structure_in_HSE06": {"in_words": "One Cr lies on a 4-fold site of Si, with 4 C at 1.95 Å.", "atoms_as_element_x_y_z_spin": ["Cr 0.00 0.00 0.00 2.20", "C 1.12 1.12 1.12 -0.07", "C 1.12 -1.12 -1.12 -0.07", "C -1.12 1.12 -1.12 -0.07", "C -1.12 -1.12 1.12 -0.07"]}, "spin_on_all_atoms_by_element": {"HSE06": {"C": -0.31, "Cr": 2.2, "Si": 0.11}, "DD-PBE0": {"C": -0.22, "Cr": 2.1, "Si": 0.12}, "r²SCAN": {"Cr": 2.07, "Si": 0.14}, "PBEsol": {"C": -0.1, "Cr": 1.95, "Si": 0.16}}, "isotopes": {"⁵³Cr": {"I": "3/2", "γ/2π_MHz/T": -2.411, "Q_barn": -0.15, "natural_abundance_percent": 9.501, "tests_on_radicals": {"with pure d spin": {"all_electron_a_in_HSE06_MHz": 62.9, "VASP's_error_percent": {"HSE06": 1, "r²SCAN": 27, "PBEsol": 7}}}}, "¹³C": {"I": "1/2", "γ/2π_MHz/T": 10.708, "natural_abundance_percent": 1.07, "tests_on_radicals": {"with s-like spin": {"all_electron_a_in_HSE06_MHz": 288, "VASP's_error_percent": {"HSE06": 1, "r²SCAN": 9, "PBEsol": 5}}, "with pure p spin": {"all_electron_a_in_HSE06_MHz": 83.2, "VASP's_error_percent": {"HSE06": 5, "r²SCAN": 40, "PBEsol": 19}}, "VASP's_error_in_b_in_HSE06_percent": 3}}, "²⁹Si": {"I": "1/2", "γ/2π_MHz/T": -8.465, "natural_abundance_percent": 4.6832, "tests_on_radicals": {"with s-like spin": {"all_electron_a_in_HSE06_MHz": -416, "VASP's_error_percent": {"HSE06": 1, "r²SCAN": -5, "PBEsol": 2}}, "with pure p spin": {"all_electron_a_in_HSE06_MHz": -145, "VASP's_error_percent": {"HSE06": 3, "r²SCAN": -15, "PBEsol": 8}}, "VASP's_error_in_b_in_HSE06_percent": -1}}}, "about_the_shells": "No symmetry was imposed on the runs. The approximate point group has those of the crystal's operations that keep the nearby atoms within 0.07 Å (0.2 Å in a flexible network, if its bonds match), and the main spins and their couplings within 15%, in HSE06 or on a mesh if one was run. Spins and tensors are averaged over it, since the supercell and its k-point often have less symmetry than the defect. Where they split like nuclei by more than that, the group found is too low. A shell is the nuclei of one element that lie about as far from the defect's middle and whose principal values match within about 5% of the largest, by symmetry or by chance. Its values are their mean, and its place, neighbours and axis are those of one of them. Only the defect's own atoms, those with the most spin and the most strongly coupled are given, and none that lies nearly as close to the defect's image in the next cell. The values are for one frozen structure, whose spin can be gathered on fewer atoms than ESR finds. A real centre that hops or tunnels between like distortions shows their average, and one on another of the host's sites may differ.", "approximate_point_group": "Td", "shells": [{"nucleus": "⁵³Cr", "count": 1, "role": "the defect's own and the one with the most spin in HSE06", "place_Å": "0.00 0.00 0.00", "neighbours": "4 C at 1.95 Å", "spin_on_each_atom": {"HSE06": 2.204, "DD-PBE0": 2.104, "r²SCAN": 2.069, "PBEsol": 1.945}, "spin_in_its_sphere_in_HSE06": {"s": 0.022, "p": -0.01, "d": 2.177}, "isotropic_a_MHz": {"r²SCAN": 7.75}, "core's_part_of_a_in_HSE06_MHz": 61.4, "axial_b_MHz": {"HSE06": 0.0, "DD-PBE0": 0.0, "r²SCAN": 0.0, "PBEsol": 0.0}, "quadrupole_coupling_eQVzz/h_MHz": {"HSE06": 0.0, "DD-PBE0": 0.0, "r²SCAN": 0.0, "PBEsol": 0.0}}, {"nucleus": "¹³C", "count": 4, "place_Å": "1.12 1.12 1.12", "from_the_nearest_atom_with_the_most_spin_Å": 1.95, "neighbours": "3 Si at 1.88 Å and 1 Cr at 1.95 Å", "spin_on_each_atom": {"HSE06": -0.066, "DD-PBE0": -0.048, "r²SCAN": -0.043, "PBEsol": -0.022}, "spin_in_its_sphere_in_HSE06": {"s": -0.008, "p": -0.052}, "isotropic_a_MHz": {"DD-PBE0": -19.5, "r²SCAN": -18.3}, "core's_part_of_a_in_HSE06_MHz": 4.92, "axial_b_MHz": {"HSE06": -1.47, "DD-PBE0": -0.96, "r²SCAN": -0.88, "PBEsol": -0.36}, "principal_values_in_HSE06_MHz": [-25.9, -21.4, -21.4], "axis_of_b_in_HSE06": "0.58 0.58 0.58"}, {"nucleus": "²⁹Si", "count": 12, "place_Å": "-2.19 -2.19 0.00", "from_the_nearest_atom_with_the_most_spin_Å": 3.09, "neighbours": "4 C at 1.88 to 1.89 Å", "spin_on_each_atom": {"HSE06": 0.008, "DD-PBE0": 0.009, "r²SCAN": 0.011, "PBEsol": 0.011}, "spin_in_its_sphere_in_HSE06": {"s": 0.003, "p": 0.005, "d": -0.001}, "isotropic_a_MHz": {"DD-PBE0": -14.9}, "axial_b_MHz": {"HSE06": -1.07, "DD-PBE0": -1.09, "r²SCAN": -1.1, "PBEsol": -1.12}, "principal_values_in_HSE06_MHz": [-13.3, -13.1], "axis_of_b_in_HSE06": "0.66 0.66 0.36"}, {"nucleus": "¹³C", "count": 12, "place_Å": "-1.09 -3.27 -1.09", "from_the_nearest_atom_with_the_most_spin_Å": 3.62, "neighbours": "4 Si at 1.89 Å", "spin_on_each_atom": {"HSE06": 0.0, "DD-PBE0": 0.0, "r²SCAN": 0.0, "PBEsol": 0.001}, "isotropic_a_MHz": {"DD-PBE0": 0.2, "r²SCAN": 0.13, "PBEsol": 0.2}, "core's_part_of_a_in_HSE06_MHz": 0.02, "axial_b_MHz": {"HSE06": 0.48, "r²SCAN": 0.46}, "principal_values_in_HSE06_MHz": [1.18, -0.31, -0.23], "axis_of_b_in_HSE06": "0.30 0.90 0.30"}, {"nucleus": "²⁹Si", "count": 6, "place_Å": "4.36 0.00 0.00", "from_the_nearest_atom_with_the_most_spin_Å": 4.36, "neighbours": "4 C at 1.89 Å", "spin_on_each_atom": {"HSE06": 0.0, "DD-PBE0": 0.0, "r²SCAN": 0.0, "PBEsol": 0.0}, "isotropic_a_MHz": {"DD-PBE0": -0.52, "r²SCAN": -0.65, "PBEsol": -0.7}, "axial_b_MHz": {"PBEsol": -0.2}, "principal_values_in_HSE06_MHz": [-0.89, -0.27, -0.24], "axis_of_b_in_HSE06": "1.00 0.00 0.00"}, {"nucleus": "²⁹Si", "count": 12, "place_Å": "2.18 2.18 4.36", "from_the_nearest_atom_with_the_most_spin_Å": 5.34, "neighbours": "4 C at 1.89 Å", "spin_on_each_atom": {"HSE06": 0.0, "DD-PBE0": 0.0, "r²SCAN": 0.0, "PBEsol": 0.001}, "isotropic_a_MHz": {"DD-PBE0": -0.45, "r²SCAN": -0.53}, "axial_b_MHz": {"HSE06": -0.09, "DD-PBE0": -0.09, "r²SCAN": -0.09, "PBEsol": -0.09}, "principal_values_in_HSE06_MHz": [-0.6, -0.34, -0.32], "axis_of_b_in_HSE06": "0.36 0.36 0.86"}], "agreement_between_methods": {"about": "Each is against HSE06. The overlap is 1 − Σ|s − s′|/Σ(|s| + |s′|) over all atoms, and is 1 where their spins are the same. The counts and the mean are over the shells above that have a principal value of 5 MHz or more in HSE06, and the mean is of the changes' sizes, in the principal value whose axis lies nearest to that of HSE06's largest.", "DD-PBE0": {"overlap_of_the_atoms'_spins": 0.96, "shells_with_the_same_sign_of_a": "3 of 3", "same_strongest_shell": true, "mean_change_in_the_largest_principal_value_percent": 7}, "r²SCAN": {"overlap_of_the_atoms'_spins": 0.95, "shells_with_the_same_sign_of_a": "3 of 3", "same_strongest_shell": true, "mean_change_in_the_largest_principal_value_percent": 29}, "PBEsol": {"overlap_of_the_atoms'_spins": 0.89, "shells_with_the_same_sign_of_a": "3 of 3", "same_strongest_shell": false, "mean_change_in_the_largest_principal_value_percent": 20}}, "host_crystal": {"space_group": "F-43m", "primitive_cell_Å": ["2.1783 -2.1783 0.0000", "-2.1783 0.0000 -2.1783", "2.1783 2.1783 0.0000"], "supercell_matrix": [[-3, 0, 3], [-3, 0, -3], [-3, -6, -3]], "nearest_image_Å": 13.1}, "run_times": ["a rough start in PBEsol or PBEsol+U, an HSE06 relaxation, and the couplings in HSE06 and then in the three other methods, in VASP (216 atoms): 12,524 s on 16 vCPUs (AMD EPYC)."]}